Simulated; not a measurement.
{"series": "Responses to fields and strains: GaN with n Li on cation sites and 2n Zr on cation sites, in a cell of 48 formula units, stress-free", "what_changes": "the number n", "about": "These values are gathered from the members' own records, and the series may have further members that aren't given here. A pair of members is compared in the methods that have both. The methods disagree on it if two put it in opposite orders, each by more than any stated margin, and it's otherwise too close to tell if one is within that margin. Signs are counted likewise. A percentage is null where the mean size is within the margin. Agreement between methods doesn't show that they're right.", "quantities": [{"quantity": "the wurtzite phase's static permittivity along c", "methods_and_checks": ["DFT, for one domain at 0 K, from structures that the learned potential PET-MAD proposed. Each functional has its own relaxations. Against measurements, the static permittivity of stress-free cells in r²SCAN+rVV10 had errors of +0 to +1% (2 values) in GaN."], "members": [{"member": "n = 0 (Ga48N48)", "r²SCAN+rVV10": 10.54, "r²SCAN": 10.63, "PBEsol": 11.19, "LDA": 10.7, "HSE06": 10.28}, {"member": "n = 1 (Ga45Zr2LiN48)", "r²SCAN+rVV10": 11.26, "r²SCAN": 11.35, "PBEsol": 11.96, "LDA": 11.49, "HSE06": 11.01}, {"member": "n = 2 (Ga42Zr4Li2N48)", "r²SCAN+rVV10": 11.89, "r²SCAN": 11.97, "PBEsol": 12.61, "LDA": 12.17, "HSE06": 11.61}, {"member": "n = 4 (Ga36Zr8Li4N48)", "r²SCAN+rVV10": 13.45, "r²SCAN": 13.42, "PBEsol": 14.31, "LDA": 14.07, "HSE06": 13.06}, {"member": "n = 6 (Ga30Zr12Li6N48)", "r²SCAN+rVV10": 18.49, "r²SCAN": 18.25, "PBEsol": 20.45, "LDA": 20.42, "HSE06": 18.8}], "agreement": {"margin": 0.05, "all methods": {"on_each_member's_sign": {"agree": 5, "disagree": 0}, "on_each_pair's_order": {"agree": 10, "disagree": 0}}, "r²SCAN against r²SCAN+rVV10": {"on_each_member's_sign": {"agree": 5, "disagree": 0}, "on_each_pair's_order": {"agree": 10, "disagree": 0}, "mean_difference": -0.002, "mean_absolute_difference_as_percent_of_the_mean_size": 0.8, "mean_absolute_difference_in_changes_between_members_as_percent_of_their_mean_size": 4.3}, "PBEsol against r²SCAN+rVV10": {"on_each_member's_sign": {"agree": 5, "disagree": 0}, "on_each_pair's_order": {"agree": 10, "disagree": 0}, "mean_difference": 0.978, "mean_absolute_difference_as_percent_of_the_mean_size": 7.5, "mean_absolute_difference_in_changes_between_members_as_percent_of_their_mean_size": 15.4}, "LDA against r²SCAN+rVV10": {"on_each_member's_sign": {"agree": 5, "disagree": 0}, "on_each_pair's_order": {"agree": 10, "disagree": 0}, "mean_difference": 0.644, "mean_absolute_difference_as_percent_of_the_mean_size": 4.9, "mean_absolute_difference_in_changes_between_members_as_percent_of_their_mean_size": 21.7}, "HSE06 against r²SCAN+rVV10": {"on_each_member's_sign": {"agree": 5, "disagree": 0}, "on_each_pair's_order": {"agree": 10, "disagree": 0}, "mean_difference": -0.174, "mean_absolute_difference_as_percent_of_the_mean_size": 2.3, "mean_absolute_difference_in_changes_between_members_as_percent_of_their_mean_size": 7.9}}}, {"quantity": "the wurtzite phase's e33, in C/m²", "methods_and_checks": ["DFT, for one domain at 0 K, from structures that the learned potential PET-MAD proposed. Each functional has its own relaxations. This quantity wasn't checked against measurements in GaN."], "members": [{"member": "n = 0 (Ga48N48)", "r²SCAN+rVV10": 0.79, "r²SCAN": 0.73, "PBEsol": 0.75, "LDA": 0.81, "HSE06": 0.77}, {"member": "n = 1 (Ga45Zr2LiN48)", "r²SCAN+rVV10": 0.96, "r²SCAN": 0.89, "PBEsol": 0.92, "LDA": 1.0, "HSE06": 0.93}, {"member": "n = 2 (Ga42Zr4Li2N48)", "r²SCAN+rVV10": 1.09, "r²SCAN": 1.01, "PBEsol": 1.06, "LDA": 1.14, "HSE06": 1.06}, {"member": "n = 4 (Ga36Zr8Li4N48)", "r²SCAN+rVV10": 1.77, "r²SCAN": 1.64, "PBEsol": 1.77, "LDA": 1.94, "HSE06": 1.68}, {"member": "n = 6 (Ga30Zr12Li6N48)", "r²SCAN+rVV10": 2.78, "r²SCAN": 2.65, "PBEsol": 2.87, "LDA": 2.87, "HSE06": 2.82}], "agreement": {"margin": 0.015, "all methods": {"on_each_member's_sign": {"agree": 5, "disagree": 0}, "on_each_pair's_order": {"agree": 10, "disagree": 0}}, "r²SCAN against r²SCAN+rVV10": {"on_each_member's_sign": {"agree": 5, "disagree": 0}, "on_each_pair's_order": {"agree": 10, "disagree": 0}, "mean_difference": -0.094, "mean_absolute_difference_as_percent_of_the_mean_size": 6.4, "mean_absolute_difference_in_changes_between_members_as_percent_of_their_mean_size": 4.2}, "PBEsol against r²SCAN+rVV10": {"on_each_member's_sign": {"agree": 5, "disagree": 0}, "on_each_pair's_order": {"agree": 10, "disagree": 0}, "mean_difference": -0.004, "mean_absolute_difference_as_percent_of_the_mean_size": 2.7, "mean_absolute_difference_in_changes_between_members_as_percent_of_their_mean_size": 6.3}, "LDA against r²SCAN+rVV10": {"on_each_member's_sign": {"agree": 5, "disagree": 0}, "on_each_pair's_order": {"agree": 10, "disagree": 0}, "mean_difference": 0.074, "mean_absolute_difference_as_percent_of_the_mean_size": 5.0, "mean_absolute_difference_in_changes_between_members_as_percent_of_their_mean_size": 7.3}, "HSE06 against r²SCAN+rVV10": {"on_each_member's_sign": {"agree": 5, "disagree": 0}, "on_each_pair's_order": {"agree": 10, "disagree": 0}, "mean_difference": -0.026, "mean_absolute_difference_as_percent_of_the_mean_size": 2.8, "mean_absolute_difference_in_changes_between_members_as_percent_of_their_mean_size": 5.6}}}, {"quantity": "the wurtzite phase's d33 with its plane clamped, in pm/V", "methods_and_checks": ["DFT, for one domain at 0 K, from structures that the learned potential PET-MAD proposed. Each functional has its own relaxations. This quantity wasn't checked against measurements in GaN."], "members": [{"member": "n = 0 (Ga48N48)", "r²SCAN+rVV10": 1.96, "r²SCAN": 1.82, "PBEsol": 1.96, "LDA": 1.98, "HSE06": 1.92}, {"member": "n = 1 (Ga45Zr2LiN48)", "r²SCAN+rVV10": 2.66, "r²SCAN": 2.49, "PBEsol": 2.71, "LDA": 2.74, "HSE06": 2.6}, {"member": "n = 2 (Ga42Zr4Li2N48)", "r²SCAN+rVV10": 3.29, "r²SCAN": 3.09, "PBEsol": 3.4, "LDA": 3.45, "HSE06": 3.22}, {"member": "n = 4 (Ga36Zr8Li4N48)", "r²SCAN+rVV10": 7.14, "r²SCAN": 6.6, "PBEsol": 7.65, "LDA": 8.01, "HSE06": 6.8}, {"member": "n = 6 (Ga30Zr12Li6N48)", "r²SCAN+rVV10": 16.13, "r²SCAN": 15.96, "PBEsol": 18.03, "LDA": 16.04, "HSE06": 17.43}], "agreement": {"margin": 0.05, "all methods": {"on_each_member's_sign": {"agree": 5, "disagree": 0}, "on_each_pair's_order": {"agree": 10, "disagree": 0}}, "r²SCAN against r²SCAN+rVV10": {"on_each_member's_sign": {"agree": 5, "disagree": 0}, "on_each_pair's_order": {"agree": 10, "disagree": 0}, "mean_difference": -0.244, "mean_absolute_difference_as_percent_of_the_mean_size": 3.9, "mean_absolute_difference_in_changes_between_members_as_percent_of_their_mean_size": 2.5}, "PBEsol against r²SCAN+rVV10": {"on_each_member's_sign": {"agree": 5, "disagree": 0}, "on_each_pair's_order": {"agree": 10, "disagree": 0}, "mean_difference": 0.514, "mean_absolute_difference_as_percent_of_the_mean_size": 8.2, "mean_absolute_difference_in_changes_between_members_as_percent_of_their_mean_size": 13.0}, "LDA against r²SCAN+rVV10": {"on_each_member's_sign": {"agree": 5, "disagree": 0}, "on_each_pair's_order": {"agree": 10, "disagree": 0}, "mean_difference": 0.208, "mean_absolute_difference_as_percent_of_the_mean_size": 3.9, "mean_absolute_difference_in_changes_between_members_as_percent_of_their_mean_size": 6.3}, "HSE06 against r²SCAN+rVV10": {"on_each_member's_sign": {"agree": 5, "disagree": 0}, "on_each_pair's_order": {"agree": 10, "disagree": 0}, "mean_difference": 0.158, "mean_absolute_difference_as_percent_of_the_mean_size": 5.8, "mean_absolute_difference_in_changes_between_members_as_percent_of_their_mean_size": 10.1}}}, {"quantity": "the wurtzite phase's thickness coupling kt², in %", "methods_and_checks": ["DFT, for one domain at 0 K, from structures that the learned potential PET-MAD proposed. Each functional has its own relaxations. This quantity wasn't checked against measurements in GaN."], "members": [{"member": "n = 0 (Ga48N48)", "r²SCAN+rVV10": 1.6, "r²SCAN": 1.4, "PBEsol": 1.5, "LDA": 1.7, "HSE06": 1.6}, {"member": "n = 1 (Ga45Zr2LiN48)", "r²SCAN+rVV10": 2.5, "r²SCAN": 2.2, "PBEsol": 2.3, "LDA": 2.6, "HSE06": 2.4}, {"member": "n = 2 (Ga42Zr4Li2N48)", "r²SCAN+rVV10": 3.3, "r²SCAN": 2.9, "PBEsol": 3.1, "LDA": 3.5, "HSE06": 3.2}, {"member": "n = 4 (Ga36Zr8Li4N48)", "r²SCAN+rVV10": 9.6, "r²SCAN": 8.4, "PBEsol": 9.7, "LDA": 11.1, "HSE06": 9.0}, {"member": "n = 6 (Ga30Zr12Li6N48)", "r²SCAN+rVV10": 21.5, "r²SCAN": 20.8, "PBEsol": 22.2, "LDA": 20.3, "HSE06": 22.8}], "agreement": {"margin": 0.15, "all methods": {"on_each_member's_sign": {"agree": 5, "disagree": 0}, "on_each_pair's_order": {"agree": 10, "disagree": 0}}, "r²SCAN against r²SCAN+rVV10": {"on_each_member's_sign": {"agree": 5, "disagree": 0}, "on_each_pair's_order": {"agree": 10, "disagree": 0}, "mean_difference": -0.56, "mean_absolute_difference_as_percent_of_the_mean_size": 7.3, "mean_absolute_difference_in_changes_between_members_as_percent_of_their_mean_size": 5.1}, "PBEsol against r²SCAN+rVV10": {"on_each_member's_sign": {"agree": 5, "disagree": 0}, "on_each_pair's_order": {"agree": 10, "disagree": 0}, "mean_difference": 0.06, "mean_absolute_difference_as_percent_of_the_mean_size": 3.4, "mean_absolute_difference_in_changes_between_members_as_percent_of_their_mean_size": 4.5}, "LDA against r²SCAN+rVV10": {"on_each_member's_sign": {"agree": 5, "disagree": 0}, "on_each_pair's_order": {"agree": 10, "disagree": 0}, "mean_difference": 0.14, "mean_absolute_difference_as_percent_of_the_mean_size": 8.1, "mean_absolute_difference_in_changes_between_members_as_percent_of_their_mean_size": 11.7}, "HSE06 against r²SCAN+rVV10": {"on_each_member's_sign": {"agree": 5, "disagree": 0}, "on_each_pair's_order": {"agree": 10, "disagree": 0}, "mean_difference": 0.1, "mean_absolute_difference_as_percent_of_the_mean_size": 5.5, "mean_absolute_difference_in_changes_between_members_as_percent_of_their_mean_size": 8.3}}}, {"quantity": "the wurtzite phase's C33, in GPa", "methods_and_checks": ["DFT, for one domain at 0 K, from structures that the learned potential PET-MAD proposed. Each functional has its own relaxations. Against measurements, the stiffness of stress-free cells in r²SCAN+rVV10 had errors of −2 to +5% (5 values) in GaN."], "members": [{"member": "n = 0 (Ga48N48)", "r²SCAN+rVV10": 404.0, "r²SCAN": 399.0, "PBEsol": 382.0, "LDA": 409.0, "HSE06": 401.0}, {"member": "n = 1 (Ga45Zr2LiN48)", "r²SCAN+rVV10": 361.0, "r²SCAN": 357.0, "PBEsol": 341.0, "LDA": 364.0, "HSE06": 359.0}, {"member": "n = 2 (Ga42Zr4Li2N48)", "r²SCAN+rVV10": 330.0, "r²SCAN": 327.0, "PBEsol": 311.0, "LDA": 331.0, "HSE06": 328.0}, {"member": "n = 4 (Ga36Zr8Li4N48)", "r²SCAN+rVV10": 248.0, "r²SCAN": 248.0, "PBEsol": 231.0, "LDA": 243.0, "HSE06": 247.0}, {"member": "n = 6 (Ga30Zr12Li6N48)", "r²SCAN+rVV10": 173.0, "r²SCAN": 166.0, "PBEsol": 159.0, "LDA": 179.0, "HSE06": 162.0}], "agreement": {"margin": 1.5, "all methods": {"on_each_member's_sign": {"agree": 5, "disagree": 0}, "on_each_pair's_order": {"agree": 10, "disagree": 0}}, "r²SCAN against r²SCAN+rVV10": {"on_each_member's_sign": {"agree": 5, "disagree": 0}, "on_each_pair's_order": {"agree": 10, "disagree": 0}, "mean_difference": -3.8, "mean_absolute_difference_as_percent_of_the_mean_size": 1.3, "mean_absolute_difference_in_changes_between_members_as_percent_of_their_mean_size": 2.8}, "PBEsol against r²SCAN+rVV10": {"on_each_member's_sign": {"agree": 5, "disagree": 0}, "on_each_pair's_order": {"agree": 10, "disagree": 0}, "mean_difference": -18.4, "mean_absolute_difference_as_percent_of_the_mean_size": 6.1, "mean_absolute_difference_in_changes_between_members_as_percent_of_their_mean_size": 3.3}, "LDA against r²SCAN+rVV10": {"on_each_member's_sign": {"agree": 5, "disagree": 0}, "on_each_pair's_order": {"agree": 10, "disagree": 0}, "mean_difference": 2.0, "mean_absolute_difference_as_percent_of_the_mean_size": 1.3, "mean_absolute_difference_in_changes_between_members_as_percent_of_their_mean_size": 4.5}, "HSE06 against r²SCAN+rVV10": {"on_each_member's_sign": {"agree": 5, "disagree": 0}, "on_each_pair's_order": {"agree": 10, "disagree": 0}, "mean_difference": -3.8, "mean_absolute_difference_as_percent_of_the_mean_size": 1.3, "mean_absolute_difference_in_changes_between_members_as_percent_of_their_mean_size": 3.7}}}]}